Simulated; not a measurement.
{"formula": "Sn2Nb2O7", "space_group": "Fd-3m", "property": "band gap", "method": {"name": "HSE06, without phonons or spin–orbit coupling, but for the values that name the coupling", "program": "dft", "known_error": "In our tests on 31 oxides and halides of Zn, Cd, Ga, In, Ge, Sn or Sb, HSE06's gap was nearly always narrower than the measured one, by 0.55 eV on average."}, "notes": ["The change that spin–orbit coupling makes to the gap is from HSE06 made self-consistent with it."], "values": {"band_gap_eV": 1.57, "gap_type": "indirect", "valence_top_at": "L", "conduction_bottom_at": "Γ", "least_direct_gap_eV": 1.8, "least_direct_gap_at": "X", "band_gap_with_spin_orbit_eV": 1.56, "least_direct_gap_with_spin_orbit_eV": 1.74}, "measured": ["Measured: band gap 2.3 eV (powder, diffuse reflectance absorption edge).", "Measured: band gap 2.22 eV (pyrochlore, cubic, powder, UV-vis diffuse reflectance)."], "structure": {"origin_choice": 2, "cell": {"a": 10.618}, "sites": [["Sn", "16c", 0, 0, 0], ["Nb", "16d", 0.5, 0.5, 0.5], ["O", "8a", 0.125, 0.125, 0.125], ["O", "48f", 0.4363, 0.125, 0.125]], "relaxed_in": "r²SCAN", "starting_structure": "a calculated one from the Materials Project"}, "ground_state": {"method": "r²SCAN", "program": "dft", "energy_above_hull_meV_per_atom": 144, "band_gap_eV": 1.03, "band_gap_with_spin_orbit_eV": 1.02, "magnetic_order": "none"}, "run_times": {"this_property": ["HSE06 single point (22 atoms, 4×4×4 k-mesh): 17 s on 16 vCPUs (AMD EPYC).", "HSE06 single point with band energies (22 atoms, 16 k-points, bands at 1 k-point): 9 s on 16 vCPUs (AMD EPYC).", "HSE06+SOC single point with band energies (22 atoms, 16 k-points, bands at 1 k-point): 45 s on 32 vCPUs (AMD EPYC).", "Together these used 31 vCPU-minutes."]}}